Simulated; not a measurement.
{"formula": "K3NaP2O7", "space_group": "C222_1", "property": "electric field gradients and quadrupole couplings", "method": {"name": "r²SCAN", "program": "dft", "known_error": "In our tests on 74 crystals, 83 quadrupole couplings of various elements lay typically 10% from the measured ones, and within 25% four times in five, though small ones can be far off."}, "notes": ["The gradients are for atoms at rest. Vzz is the tensor's principal value of largest size. A coupling is the size of eQVzz/h, for the isotope's tabulated quadrupole moment Q (Stone, IAEA, INDC(NDS)-0833, 2021). A site's number counts its element's sites in the structure's order.", "The remaining notes are on the crystal's structure and ground state.", "The gap in r²SCAN is typically 20 to 30% too narrow, by our tests."], "caution": "Some of these results are doubtful; see the notes after them.", "values": {"sites": {"K1": {"Vzz_1e21_V_per_m2": 1.19, "asymmetry": 0.21, "isotope": "39K", "quadrupole_coupling_size_MHz": 1.74, "highest_NQR_line_MHz": 0.876}, "K2": {"Vzz_1e21_V_per_m2": 1.6, "asymmetry": 0.96, "isotope": "39K", "quadrupole_coupling_size_MHz": 2.33, "highest_NQR_line_MHz": 1.33}, "Na": {"Vzz_1e21_V_per_m2": 1.32, "asymmetry": 0.27, "Vzz_axis": "at 49° to its shortest bond (to O)", "isotope": "23Na", "quadrupole_coupling_size_MHz": 3.33, "highest_NQR_line_MHz": 1.69}, "P": {"Vzz_1e21_V_per_m2": 6.72, "asymmetry": 0.12}, "O1": {"Vzz_1e21_V_per_m2": 12.9, "asymmetry": 0.48, "isotope": "17O", "quadrupole_coupling_size_MHz": 7.98, "highest_NQR_line_MHz": 2.3}, "O2": {"Vzz_1e21_V_per_m2": 7.97, "asymmetry": 0.08, "isotope": "17O", "quadrupole_coupling_size_MHz": 4.94, "highest_NQR_line_MHz": 1.48}, "O3": {"Vzz_1e21_V_per_m2": 8.15, "asymmetry": 0.17, "isotope": "17O", "quadrupole_coupling_size_MHz": 5.04, "highest_NQR_line_MHz": 1.5}, "O4": {"Vzz_1e21_V_per_m2": 8.14, "asymmetry": 0.07, "isotope": "17O", "quadrupole_coupling_size_MHz": 5.04, "highest_NQR_line_MHz": 1.51}}}, "structure": {"cell": {"a": 6.062, "b": 9.884, "c": 13.491}, "sites": [["K", "4a", 0.1169, 0, 0], ["K", "8c", 0.1002, 0.3442, 0.1144], ["Na", "4b", 0, 0.9956, 0.25], ["P", "8c", 0.1099, 0.3154, 0.8507], ["O", "4b", 0, 0.6189, 0.25], ["O", "8c", 0.0681, 0.3269, 0.5706], ["O", "8c", 0.1789, 0.1709, 0.8275], ["O", "8c", 0.1919, 0.0938, 0.3715]], "relaxed_in": "r²SCAN", "starting_structure": "a guess, made by putting other elements into another crystal's structure, and relaxing or resizing it with learned potentials"}, "ground_state": {"method": "r²SCAN", "program": "dft", "energy_above_hull_meV_per_atom": 0, "magnetic_order": "none"}, "notes_on_the_results": {"notes": ["Where the asymmetry is near 1, Vzz's sign and axis say little."]}, "run_times": {"this_property": ["r²SCAN single point with electric field gradients (26 atoms, 96 k-points): 13 s on 16 vCPUs (Intel Xeon)."]}}